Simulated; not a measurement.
{"series": "Films of N-terminated TiN(111) between C54 TiSi2(001) and Mo(110)", "what_changes": "the film's thickness", "about": "These values are gathered from the members' own records, and the series may have further members that aren't given here. A pair of members is compared in the methods that have both. The methods disagree on it if two put it in opposite orders, each by more than any stated margin, and it's otherwise too close to tell if one is within that margin. Signs are counted likewise. A percentage is null where the mean size is within the margin. Agreement between methods doesn't show that they're right.", "quantities": [{"quantity": "the specific resistance at 300 K, in fΩ m²", "methods_and_checks": ["Landauer transmission at zero bias between perfect leads, by plane-wave DFT, with every method on one structure. The value is 1/G − (1/G₁ + 1/G₂)/2, where G₁ and G₂ are the ballistic conductances of the two leads alone. This method missed its lab check. On sharp joins of 27 pairs of elemental metals, the main method differed from the resistances measured in cold, mostly sputtered multilayers by a factor of 1.8 on average, with 16 too high, and several off by over threefold. A magnet counted by a quarter of the sum of its two spins' resistances. Without the 4 pairs that mix most in those samples the mean factor was 1.6. Where two pairs' measurements differ by over 75%, it ordered them rightly 83% of the time. Through a layer of h-BN it was many orders of magnitude under the one measurement, whose transferred sheet may not have been in clean contact. We found no usable measurement for a conducting liner, a residue or a compound's join."], "members": [{"member": "3 atomic planes of N-terminated TiN(111)", "note": "7:18:20 cells of TiSi2:TiN:Mo, with their closest rows of metal or Si atoms 15° and 0° apart and strains of up to 3.1%. In r²SCAN, PBEsol and LAK: a crystal's potential in the slab strays from its bulk's by over 0.15 eV somewhere, so the slab may be too short. Other forms, in r²SCAN: 3.84 (0.01 J/m² higher).", "r²SCAN": 3.67, "PBEsol": 3.45, "LAK": 3.83}, {"member": "7 atomic planes of N-terminated TiN(111)", "note": "7:18:20 cells of TiSi2:TiN:Mo, with their closest rows of metal or Si atoms 15° and 0° apart and strains of up to 3.1%. In r²SCAN, PBEsol and LAK: a crystal's potential in the slab strays from its bulk's by over 0.15 eV somewhere, so the slab may be too short. Other forms, in r²SCAN: 3.89 (0.02 J/m² higher).", "r²SCAN": 3.9, "PBEsol": 3.77, "LAK": 3.95}], "agreement": {"margin": 0.02, "all methods": {"on_each_member's_sign": {"agree": 2, "disagree": 0}, "on_each_pair's_order": {"agree": 1, "disagree": 0}}, "PBEsol against r²SCAN": {"on_each_member's_sign": {"agree": 2, "disagree": 0}, "on_each_pair's_order": {"agree": 1, "disagree": 0}, "mean_difference": -0.175, "mean_absolute_difference_as_percent_of_the_mean_size": 4.6, "mean_absolute_difference_in_changes_between_members_as_percent_of_their_mean_size": 39.1}, "LAK against r²SCAN": {"on_each_member's_sign": {"agree": 2, "disagree": 0}, "on_each_pair's_order": {"agree": 1, "disagree": 0}, "mean_difference": 0.105, "mean_absolute_difference_as_percent_of_the_mean_size": 2.8, "mean_absolute_difference_in_changes_between_members_as_percent_of_their_mean_size": 47.8}}}, {"quantity": "the work of adhesion (the least, where several interfaces were parted), in J/m²", "methods_and_checks": ["Plane-wave DFT, at 0 K, with the other methods as single points. Works of adhesion missed our lab check, on 12 similar pairs, nearly all with Cu. Clean cells at 0 K differed from the measurements, most of which were made hot, by 99% of their size on average (10 too high)."], "members": [{"member": "3 atomic planes of N-terminated TiN(111)", "note": "7:18:20 cells of TiSi2:TiN:Mo, with their closest rows of metal or Si atoms 15° and 0° apart and strains of up to 3.1%. Once it was parted at TiN | upper Mo, 4 of the film's 54 atoms moved by over 1 Å as that half relaxed, beyond any slide of the whole film. That work is counted to the partly rebuilt film, and would be larger for a whole one.", "r²SCAN": 2.7, "PBEsol": 3.27, "RPBE": 2.04}, {"member": "7 atomic planes of N-terminated TiN(111)", "note": "7:18:20 cells of TiSi2:TiN:Mo, with their closest rows of metal or Si atoms 15° and 0° apart and strains of up to 3.1%.", "r²SCAN": 2.96, "PBEsol": 3.54, "RPBE": 2.31}], "agreement": {"margin": 0.05, "all methods": {"on_each_member's_sign": {"agree": 2, "disagree": 0}, "on_each_pair's_order": {"agree": 1, "disagree": 0}}, "PBEsol against r²SCAN": {"on_each_member's_sign": {"agree": 2, "disagree": 0}, "on_each_pair's_order": {"agree": 1, "disagree": 0}, "mean_difference": 0.575, "mean_absolute_difference_as_percent_of_the_mean_size": 20.3, "mean_absolute_difference_in_changes_between_members_as_percent_of_their_mean_size": 3.8}, "RPBE against r²SCAN": {"on_each_member's_sign": {"agree": 2, "disagree": 0}, "on_each_pair's_order": {"agree": 1, "disagree": 0}, "mean_difference": -0.655, "mean_absolute_difference_as_percent_of_the_mean_size": 23.1, "mean_absolute_difference_in_changes_between_members_as_percent_of_their_mean_size": 3.8}}}]}